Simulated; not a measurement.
{"formula": "Sr2Pd6GeSb", "space_group": "C2/m", "property": "Mössbauer parameters", "of": {"nucleus": "121Sb"}, "method": {"name": "r²SCAN", "program": "dft", "known_error": "In our tests its isomer shifts missed 16 measured ones by 0.5 mm/s on average, and its quadrupole couplings missed 83 measured ones of various elements, three of them Sb's, by 10% in the median."}, "notes": ["The parameters are for atoms at rest. Velocities are for the γ ray of 37.13 keV. The coupling is eQVzz, for the ground level's tabulated quadrupole moment Q of −543 mb (Stone, IAEA, INDC(NDS)-0833, 2021).", "The isomer shift is against InSb, from the density at the nucleus by a straight line that is fitted to the measured shifts of 16 sites. In our tests that line put InSb itself at +0.47 mm/s, and not at zero. How well it ranks similar crystals hasn't been tested.", "Spin–orbit coupling is left out, which can move the gradients at and beside Sb. In our tests it moved some heavy elements' by next to nothing, and Bi's in Bi₂Se₃ by over half."], "values": {"sites": {"Sb": {"isomer_shift_mm_per_s": 2.23, "quadrupole_coupling_mm_per_s": -4.26, "Vzz_1e21_V_per_m2": 9.72, "asymmetry": 0.25, "Vzz_axis": "at 75° to its shortest bond (to Pd)"}}}, "structure": {"cell": {"a": 12.18, "b": 5.621, "c": 8.485, "beta": 131.35}, "sites": [["Sr", "4i", 0.2507, 0, 0.7167], ["Pd", "4i", 0.2462, 0, 0.1085], ["Pd", "8j", 0.0145, 0.2468, 0.7736], ["Ge", "2a", 0, 0, 0], ["Sb", "2d", 0, 0.5, 0.5]], "relaxed_in": "r²SCAN", "starting_structure": "a calculated one from the Alexandria database"}, "ground_state": {"method": "r²SCAN", "program": "dft", "energy_above_hull_meV_per_atom": 58, "magnetic_order": "none"}, "notes_on_the_results": {"notes": ["By Löwdin's projections, Sb's valence shell holds 1.45 s and 3.60 p electrons, of which the p orbital along the axis of Vzz holds 1.17 electrons, and the two across it 1.21 each on average. These counts move charge from anions to cations, so they compare only between sites with like neighbours, and to about 0.03 electron. In our tests an imbalance of under 0.2 electron followed the gradient poorly. In a few test crystals an s electron was worth about −19 mm/s of shift, and a p electron +1."]}, "run_times": {"this_property": ["r²SCAN single point with electric field gradients, 2 runs (10 atoms): 26 s (900 k-points) and 32 s (2,025 k-points) on 16 vCPUs (AMD EPYC).", "r²SCAN single point (10 atoms, 486 k-points): 21 s on 16 vCPUs (AMD EPYC).", "Together these used 21 vCPU-minutes."]}}